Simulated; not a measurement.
{"material": "amorphous Sn₅₂Si₂₁W₂₀Ga₇ oxide", "family": "amorphous oxide semiconductors", "design": {"base": "Sn", "second": "W", "second_percent": 20, "third": "Si", "third_percent": 21, "fourth": "Ga", "fourth_percent": 7}, "nominal_atomic_percent": {"Ga": 2.21, "O": 68.4, "Si": 6.64, "Sn": 16.43, "W": 6.32}, "method": "One cell of this glass, which learned potentials quenched from the melt and DFT then relaxed. One cell's values scatter about the glass's. Springs kept the hot anions from pairing. So fast a quench leaves more disorder than a real glass has, and the composition may really crystallise or unmix. VASP then calculated the cells in r²SCAN+rVV10 at one k-point, without spin. A cell counts as relaxed if no force is over 0.15 eV/Å. A learned potential proposes how the ions follow a strain or a field, and directions in which it slides are pinned. That can leave one cell's modulus a fifth too high. The moduli are Voigt's averages, an upper bound. Neighbours are counted within 1.32 times the cation's usual distance to its three nearest anions, and their means are over the cations. The mean bond length averages each kind of bond's median. The formation energy is from the elements' crystals and molecules, whose runs had their own cutoff and k-meshes, with no correction. The electrons' responses are plain r²SCAN's. The spectrum is of independent electrons on a finer mesh, with the empty bands raised by HSE06's shift. Tauc's line is fitted where α is 30,000 to 200,000 per cm, and no gap is given where it ends well below the cells' lowest transitions. The index is at 633 nm, from ε∞ in a finite field, with that spectrum's dispersion.", "check_against_measurements": {"summary": "Against measurements on dense films and bulk glasses of oxides and oxynitrides, this method's mean error, and its root-mean-square error in a change, were: density 1% low and 5% (45 cases); Young's modulus 18% low and 21% (29 cases); index 1% high and 3% (34 cases); dielectric constant κ 3% low and 37% (76 cases); Tauc gap 13% low and 23% (31 cases, and 1 with no value). Over amorphous materials of all sorts, they were 1% high and 2% for 50 bond lengths, and 1% high and 13% for 53 coordination numbers. No formation energy or thermal conductivity was compared.", "properties": {"density": {"bar": "met", "least_change_taken_as_resolved": "12%"}, "Young's modulus": {"bar": "missed, with an error in a change of 21% (23% among films), against a bar of 11% and 64% for predicting no change", "least_change_taken_as_resolved": "26%"}, "refractive index": {"bar": "missed, with an error in a change of 4.1% among films, against a bar of 3.5% and 19% for predicting no change", "least_change_taken_as_resolved": "7%"}, "dielectric constant κ": {"bar": "missed, with an error in a change of 37% (45% among films), against a bar of 15% and 90% for predicting no change", "least_change_taken_as_resolved": "57%"}, "mean bond length": {"bar": "missed, with an error in a change of 2.7% among films, against a bar of 2% and 22% for predicting no change", "least_change_taken_as_resolved": "4%"}, "mean coordination number": {"bar": "missed, with an error in a change of 13% (15% among films), against a bar of 10% and 69% for predicting no change", "least_change_taken_as_resolved": "17%"}}}, "atoms_in_the_cell": {"Ga": 2, "O": 67, "Si": 7, "Sn": 16, "W": 6}, "density_g_per_cm3": 5.353, "youngs_modulus_gpa": 74.757, "mean_coordination": 5.161, "mean_bond_length_angstrom": 1.922, "formation_energy_ev_per_atom": -2.086, "bulk_modulus_gpa": 53.79, "shear_modulus_gpa": 29.47, "failures": [], "structure_from_the_learned_potential": {"cubic_cell_side_angstrom": 11.176, "positions_angstrom": {"Ga": [[8.044, 4.776, 8.446], [2.53, 5.32, 6.409]], "O": [[7.166, 2.936, 4.866], [6.545, 6.93, 3.228], [7.087, 8.493, 6.984], [0.032, 0.654, 5.89], [9.412, 8.19, 9.98], [0.729, 10.639, 3.461], [5.782, 5.382, 5.081], [0.501, 1.423, 0.696], [6.726, 8.607, 9.85], [0.451, 2.518, 3.885], [4.855, 3.464, 9.127], [11.166, 6.846, 5.804], [3.685, 8.505, 9.918], [8.857, 2.232, 0.094], [10.612, 9.942, 1.114], [0.681, 2.031, 8.353], [4.825, 10.542, 5.413], [3.699, 10.286, 2.665], [3.737, 3.649, 1.193], [8.276, 10.266, 8.649], [7.976, 10.633, 0.412], [4.665, 2.706, 4.505], [1.206, 4.167, 6.693], [2.601, 1.506, 2.924], [9.289, 3.376, 3.148], [7.422, 4.495, 10.256], [1.057, 7.833, 9.469], [2.185, 2.561, 10.537], [2.696, 0.789, 5.299], [7.81, 7.01, 0.692], [7.026, 4.196, 7.019], [4.81, 10.607, 10.803], [6.202, 0.811, 3.123], [8.479, 6.585, 5.431], [7.234, 9.476, 4.646], [2.543, 8.376, 1.274], [4.002, 4.237, 6.678], [8.815, 0.729, 2.647], [2.261, 6.025, 4.784], [2.775, 6.501, 7.825], [9.666, 5.428, 7.52], [3.848, 1.15, 8.607], [7.494, 6.554, 8.75], [5.827, 2.08, 7.035], [0.845, 4.215, 1.412], [6.14, 9.302, 1.923], [6.458, 1.497, 9.57], [2.068, 5.556, 10.543], [7.034, 3.512, 1.498], [9.597, 8.002, 7.402], [5.407, 7.351, 0.911], [11.032, 5.065, 4.003], [10.95, 6.844, 0.625], [2.559, 9.059, 4.864], [4.51, 5.948, 9.989], [1.922, 10.869, 9.678], [3.255, 9.385, 7.294], [10.477, 0.449, 9.963], [11.017, 4.474, 9.689], [9.423, 4.658, 0.671], [9.879, 3.226, 5.772], [8.09, 0.513, 6.146], [4.841, 7.927, 5.638], [9.021, 3.028, 8.295], [8.402, 8.578, 2.386], [0.637, 7.539, 3.297], [5.722, 10.5, 8.2]], "Si": [[6.832, 7.727, 1.89], [0.73, 6.384, 4.422], [10.423, 3.597, 4.239], [5.231, 1.981, 8.597], [8.122, 3.631, 0.302], [9.712, 6.688, 6.444], [3.836, 9.173, 5.805]], "Sn": [[7.523, 10.376, 2.88], [2.061, 2.599, 1.442], [10.834, 3.699, 7.668], [4.247, 0.741, 3.871], [9.721, 0.525, 0.709], [1.912, 9.053, 3.023], [7.585, 2.397, 3.026], [6.342, 6.615, 10.414], [4.314, 9.18, 0.968], [6.644, 10.401, 6.401], [9.567, 8.341, 0.762], [3.69, 4.165, 10.493], [3.783, 10.371, 8.895], [8.055, 2.403, 6.615], [6.684, 7.383, 5.133], [6.733, 10.771, 10.029]], "W": [[8.276, 8.474, 8.592], [1.065, 0.872, 4.552], [2.574, 7.07, 9.491], [5.465, 3.788, 5.754], [0.942, 1.162, 9.883], [11.094, 5.118, 0.18]]}}, "structure_relaxed_by_dft": {"cubic_cell_side_angstrom": 11.101, "positions_angstrom": {"Ga": [[8.034, 4.753, 8.383], [2.507, 5.269, 6.276]], "O": [[7.111, 2.864, 4.829], [6.517, 6.83, 3.225], [7.074, 8.446, 6.946], [11.056, 0.752, 5.889], [9.378, 8.174, 9.946], [0.676, 10.601, 3.484], [5.758, 5.34, 5.086], [0.491, 1.45, 0.724], [6.681, 8.566, 9.792], [0.449, 2.553, 3.83], [4.804, 3.448, 9.069], [0.059, 6.821, 5.764], [3.684, 8.433, 9.827], [8.742, 2.21, 0.144], [10.592, 9.878, 1.151], [0.736, 1.989, 8.293], [4.762, 10.46, 5.369], [3.652, 10.218, 2.611], [3.721, 3.667, 1.256], [8.23, 10.24, 8.629], [7.927, 10.572, 0.478], [4.627, 2.679, 4.441], [1.193, 4.081, 6.527], [2.569, 1.478, 2.93], [9.195, 3.376, 3.078], [7.345, 4.484, 10.17], [1.035, 7.783, 9.362], [2.202, 2.536, 10.515], [2.655, 0.79, 5.313], [7.772, 6.954, 0.682], [6.994, 4.139, 6.987], [4.775, 10.535, 10.751], [6.136, 0.792, 3.047], [8.459, 6.535, 5.419], [7.156, 9.409, 4.597], [2.5, 8.301, 1.226], [3.958, 4.174, 6.638], [8.779, 0.73, 2.681], [2.257, 5.962, 4.63], [2.737, 6.423, 7.726], [9.673, 5.404, 7.494], [3.776, 1.143, 8.565], [7.489, 6.541, 8.677], [5.756, 2.041, 6.978], [0.84, 4.232, 1.456], [6.097, 9.198, 1.907], [6.404, 1.494, 9.519], [2.039, 5.518, 10.475], [6.935, 3.551, 1.485], [9.595, 7.983, 7.36], [5.361, 7.245, 0.913], [10.894, 5.087, 3.94], [10.935, 6.814, 0.583], [2.534, 8.935, 4.778], [4.476, 5.913, 9.9], [1.923, 10.743, 9.707], [3.165, 9.321, 7.237], [10.417, 0.458, 9.931], [11.002, 4.367, 9.605], [9.372, 4.647, 0.608], [9.782, 3.233, 5.708], [8.045, 0.483, 6.118], [4.82, 7.861, 5.662], [8.992, 2.982, 8.247], [8.367, 8.493, 2.408], [0.561, 7.536, 3.221], [5.667, 10.43, 8.142]], "Si": [[6.792, 7.631, 1.887], [0.719, 6.372, 4.332], [10.319, 3.612, 4.177], [5.17, 1.961, 8.543], [8.047, 3.638, 0.302], [9.708, 6.659, 6.412], [3.774, 9.085, 5.759]], "Sn": [[7.48, 10.3, 2.83], [2.034, 2.62, 1.495], [10.802, 3.642, 7.602], [4.205, 0.718, 3.85], [9.682, 0.538, 0.752], [1.846, 9.04, 2.949], [7.503, 2.384, 2.97], [6.311, 6.582, 10.325], [4.281, 9.081, 0.953], [6.578, 10.323, 6.348], [9.548, 8.27, 0.805], [3.68, 4.139, 10.469], [3.744, 10.289, 8.833], [8.027, 2.371, 6.565], [6.656, 7.313, 5.116], [6.691, 10.7, 9.993]], "W": [[8.263, 8.443, 8.536], [1.027, 0.915, 4.565], [2.555, 7.016, 9.391], [5.426, 3.73, 5.723], [0.975, 1.147, 9.843], [11.067, 5.085, 0.148]]}}, "run_times": ["melt and quench on the learned potential PET-MAD-S 1.6 (with VASP's single points, to correct its pressure), 6 runs (98 to 102 atoms): 1,973 to 8,838 s each on 16 vCPUs (AMD EPYC, Intel Xeon).", "r²SCAN+rVV10 relaxation in VASP, 6 runs (98 to 102 atoms): 1,362 to 4,791 s each on 16 vCPUs (AMD EPYC, Intel Xeon).", "r²SCAN response to a field in VASP, 4 runs (98 to 102 atoms): 1,587 to 4,410 s each on 16 vCPUs (AMD EPYC, Intel Xeon).", "r²SCAN+rVV10 force constants in VASP, 4 runs (98 to 102 atoms): 1,592 to 1,867 s each on 16 vCPUs (AMD EPYC).", "r²SCAN+rVV10 elastic constants in VASP, 6 runs (98 to 102 atoms): 2,028 to 4,379 s each on 16 vCPUs (AMD EPYC).", "HSE06 levels in VASP, 4 runs (98 to 102 atoms): 315 to 416 s each on 16 vCPUs (AMD EPYC).", "r²SCAN optical spectrum in VASP, 4 runs (98 to 102 atoms): 1,389 to 1,750 s each on 16 vCPUs (AMD EPYC, Intel Xeon)."]}